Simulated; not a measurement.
{"formula": "CaVO3", "space_group": "C2/c", "property": "magnetocrystalline anisotropy and orbital moments", "method": {"name": "r²SCAN with spin–orbit coupling, by second variation with a local stand-in for r²SCAN's exchange–correlation kernel in the spins' response", "program": "dft", "known_error": "On insulators with first-row d³ or high-spin d⁵ ions in our tests, it missed the measured anisotropy by up to 0.35 meV per magnetic atom."}, "notes": ["The finest k-mesh has 1,536 points, with 124 empty bands and a smearing of 0.1 eV.", "An element's sites are numbered as they come in the structure.", "The remaining notes are on the crystal's structure and ground state.", "r²SCAN+U can choose the wrong magnetic order, or give one to a crystal that really has none.", "A U can give moments to a compound with one d electron that really has none, as it does the metal SrVO₃, and VO₂, whose ions really pair.", "With a U, an order of the d orbitals can distort a crystal far more than it really does."], "caution": "Some of these results are doubtful; see the notes after them.", "values": {"anisotropy_constant_MJ_per_m3": null}, "structure": {"cell": {"a": 9.388, "b": 5.236, "c": 5.263, "beta": 123.71}, "sites": [["Ca", "4e", 0, 0.2429, 0.25], ["V", "4c", 0.25, 0.25, 0], ["O", "4e", 0, 0.7801, 0.25], ["O", "8f", 0.2373, 0.4538, 0.6771]], "relaxed_in": "r²SCAN+U (U = 1 eV on V)", "starting_structure": "a calculated one from the Open Quantum Materials Database"}, "ground_state": {"method": "r²SCAN+U", "program": "dft", "energy_above_hull_meV_per_atom": 12, "magnetic_order": "antiferromagnetic"}, "notes_on_the_results": {"notes": ["None of the figures below is given as a value, since r²SCAN loses the gap that the crystal has in its ground state.", "Spin–orbit coupling is added to the collinear state by second variation. In r²SCAN the spin moments within atomic spheres are V ±0.71, O2 ±0.04 μB. This calculation leaves out the U, so its moments and gap differ from the ground state's.", "The easiest direction comes out as [1 0 0.72]. Spins along [0.11 0 1] cost 0.0101 meV per magnetic atom more, and along b, the hardest, 0.0194. The barrier between the first two is K = 0.0300 MJ/m³, to within about 0.0109 from the k-points and their smearing.", "Orbital moments within atomic spheres, in second variation, with the spins along [1 0 0.72] and then along [0.11 0 1], and positive where parallel to the atom's spin: V −0.018 and −0.020 μB.", "In the calculated order, spins are parallel out to 3.71 Å, and opposed in all of the V–V pairs at 3.90 Å and in none at 5.24 Å. The real crystal's pattern can be another.", "The remaining notes are on the crystal's structure and ground state.", "The crystal's relaxation began in space group R-3c with 10 atoms in the primitive cell, and didn't keep that symmetry.", "The crystal lies 12 meV per atom above another structure of this formula, one from the Materials Project in space group P2_1/c."]}, "run_times": {"this_property": ["r²SCAN single point with force-theorem magnetic anisotropy, 3 runs (20 atoms, spin-polarised): from 34 s (64 k-points) to 3.3 min (192 k-points, 1,536-point k-mesh for the non-self-consistent bands) on 16 vCPUs (AMD EPYC), summing to 4.9 min.", "pymatgen, Ewald sums of magnetic dipoles: 1 s on 4 vCPUs (AMD EPYC).", "Together these used 78 vCPU-minutes."]}}